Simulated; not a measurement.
{"formula": "KNpO2(NO3)3", "space_group": "C2/c", "property": "effective masses", "method": {"name": "r²SCAN without spin–orbit coupling or phonons, as the bare bands' conductivity masses, averaged over each edge's carriers at 300 K", "program": "The DFT code and BoltzTraP2 26.3.1"}, "notes": ["A carrier's mass is the harmonic mean over directions.", "The distance to the next band is the least at one k-point, among the states within 0.1 eV of the edge.", "A density-of-states mass is that of one band with both spins which would hold as many carriers.", "The moments are held in their order, which a real crystal may have lost at 300 K. Another order, even of nearly the same energy, can halve or double a heavy mass.", "Values are capped at 50 mₑ. A heavier mass is only rough, and the interpolation's noise can make it far too light.", "In reality an actinide's 5f bands are much changed by spin–orbit coupling and by correlation, which are left out, so the figures for any edge that is made of them are only a rough guide.", "Coordinates of k are in the reciprocal axes of the conventional cell.", "The remaining notes are on the crystal's structure and ground state.", "A partly filled 5f shell has several states in r²SCAN, and a calculation can end in one that is up to 0.1 eV per atom above the lowest, with another gap and another ranking of the magnetic orders. An order of the 5f electrons can distort a crystal far more here than it really does: in our tests it strained a cubic one by 3.5%.", "The ground state's moments on neptunium are the spins alone, without the orbital moments that spin–orbit coupling brings. The real moments on neptunium, and their order, may be quite different, or they may vanish.", "r²SCAN puts the filled 5f levels of neptunium too high and the empty ones too low, so the real gap may be much wider than r²SCAN's, as it was by 1.5 to 2 eV in our tests of three dioxides.", "With spin–orbit coupling a gap in r²SCAN is usually too narrow, so it needn't be nearer the real one than the gap without.", "r²SCAN can choose the wrong magnetic order, or give one to a crystal that really has none."], "caution": "Some of these results are doubtful; see the notes after them.", "values": {"electron_mass_mₑ": "over 50", "electron_masses_by_direction_mₑ": {"at 2° from c": "over 50", "along b": "over 50", "at 2° from the normal to the bc plane": "over 50"}, "electron_density_of_states_mass_mₑ": 27, "effective_density_of_conduction_states_at_300_K_per_cm3": 3.6e+21, "conduction_bottom_at": "zone-boundary point k = (0.5, 0.5, 0)", "distance_to_the_next_conduction_band_of_its_spin_eV": 0.0, "distance_to_the_conduction_bottom_of_the_other_spin_eV": 0.5, "hole_mass_mₑ": "over 50", "hole_masses_by_direction_mₑ": {"at 16° from the normal to the bc plane": "over 50", "along b": "over 50", "at 16° from c": "over 50"}, "hole_density_of_states_mass_mₑ": 27, "effective_density_of_valence_states_at_300_K_per_cm3": 3.5e+21, "valence_top_at": "Γ", "distance_to_the_next_valence_band_of_its_spin_eV": 0.0, "distance_to_the_valence_top_of_the_other_spin_eV": 1.13}, "structure": {"cell": {"a": 13.431, "b": 9.708, "c": 7.799, "beta": 115.88}, "sites": [["K", "4c", 0.25, 0.25, 0], ["Np", "4e", 0, 0.2303, 0.25], ["N", "4e", 0, 0.527, 0.25], ["N", "8f", 0.1651, 0.0779, 0.5702], ["O", "4e", 0, 0.6517, 0.25], ["O", "8f", 0.0684, 0.4568, 0.3899], ["O", "8f", 0.0962, 0.2312, 0.1553], ["O", "8f", 0.0983, 0.0191, 0.4166], ["O", "8f", 0.1499, 0.2066, 0.5799], ["O", "8f", 0.238, 0.0155, 0.6981]], "relaxed_in": "r²SCAN", "starting_structure": "a calculated one from the Materials Project"}, "ground_state": {"method": "r²SCAN", "program": "dft", "energy_above_hull_meV_per_atom": 0, "magnetic_order": "ferromagnetic", "kind_of_order_is_decided_in_this_method": false}, "notes_on_the_results": {"notes": ["Electrons, whose edge lies at the zone-boundary point k = (0.5, 0.5, 0): 2000 mₑ at 2° from c, 11000 along b and 15000 at 2° from the normal to the bc plane, with a harmonic mean of 4600. Their density-of-states mass, that of one band with both spins which would hold as many carriers as all their valleys do, is 27.3 mₑ. At the edge's own wavevector, the next band of its spin lies 0.01 eV higher. Among the states within 0.1 eV of the edge, that vertical distance falls to zero. The other spin's edge lies about 0.50 eV higher.", "The valence band comes within 0.02 eV of its top at the zone-boundary point k = (0.5, 0.5, 0) too.", "Holes, whose edge lies at Γ: 1900 mₑ at 16° from the normal to the bc plane, 4300 along b and 5100 at 16° from c, with a harmonic mean of 3200. Their band comes within 0.02 eV of that edge at the zone-boundary point k = (0.5, 0.5, 0), where the gap counts as direct. Their density-of-states mass, that of one band with both spins which would hold as many carriers as all their valleys do, is 26.9 mₑ. At the edge's own wavevector, the next band of its spin lies 0.01 eV lower. Among the states within 0.1 eV of the edge, that vertical distance falls to zero. The other spin's edge lies about 1.13 eV lower.", "HSE06 puts the conduction bottom at Γ, so the electrons' masses may differ from these.", "The gap of these bands, 1.09 eV, is well under HSE06's, 3.61, so their edges may be other states than the real ones, or have other shapes.", "The remaining notes are on the crystal's structure and ground state.", "The crystal's relaxation began in space group R-3c with 32 atoms in the primitive cell, and didn't keep that symmetry.", "The magnetic order is undecided, since the lowest states are too close to rank with confidence."], "on_the_method": {"known_error": "We have no test on magnets or on bands as narrow as its electrons' and holes', whose masses depend strongly on the functional, and whose real carriers often hop as small polarons."}}, "run_times": {"this_property": ["r²SCAN single point with band energies, 5 runs (32 atoms, 80 k-points, spin-polarised): from 47 s (bands at 36 k-points) to 3.1 min (bands at 320 k-points) on 16 vCPUs (AMD EPYC), summing to 8.3 min.", "BoltzTraP2, band interpolation and Boltzmann transport (32 atoms, 6 bands, 39 irreducible k-points): 4 s on 4 vCPUs (AMD EPYC).", "Together these used 2.2 vCPU-hours."]}}